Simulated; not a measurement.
{"formula": "VRuP2", "space_group": "Pmc2_1", "property": "magnetic ground state among collinear orders", "method": {"name": "r²SCAN", "program": "dft", "known_error": "On metals of V to Ni other than oxides and halides in our tests, it told rightly whether a magnet has a net moment or is an antiferromagnet in 82 of 96, made strong magnets' net moments 14% too large on average, and gave moments to 13 of 22 that have no magnetic order. Its competing phases and elements may have used any of our builds. Put on one zero, their energies agreed within 0.13 meV per atom in nine of ten, but about one magnetic run in fifty ended in another state."}, "notes": ["The moments are spins alone, and a site's is that within a sphere whose radius is about 0.4 of its atom's shortest bond.", "Plain r²SCAN's moments in the antiferromagnetic metals that we tested were about right where the measured ones are large, but 1 to 2 μB too high where those are about 2 μB or less. Plain r²SCAN also gives moments, small or large, to many metals that have no magnetic order."], "caution": "Some of these results are doubtful; see the notes after them.", "values": {"magnetic_order": "antiferromagnetic", "kind_of_order_is_decided_in_this_method": true, "net_moment_μB_per_formula_unit": 0.0, "site_moments_μB": {"V": [0.65, -0.65], "Ru": [0.42, -0.42]}, "list_of_orders": [{"order": "the ground state's order (spins opposed in all of the V–V pairs at 2.75 Å, none of the Ru–Ru pairs at 2.81 Å, none of the Ru–V pairs at 2.93 Å and none of the V–V pairs at 3.21 Å)", "energy_meV_per_magnetic_atom": -8.6}, {"order": "parallel spins (0.2 to 0.5 μB on V)", "energy_meV_per_magnetic_atom": -0.3}, {"order": "parallel spins (0.2 μB on V)", "energy_meV_per_magnetic_atom": 0}]}, "structure": {"cell": {"a": 3.212, "b": 6.17, "c": 5.43}, "sites": [["V", "2a", 0, 0.0402, 0], ["Ru", "2b", 0.5, 0.4392, 0.0089], ["P", "2a", 0, 0.3193, 0.3152], ["P", "2b", 0.5, 0.1849, 0.6899]], "relaxed_in": "r²SCAN", "starting_structure": "a calculated one, made by putting other elements into a structure from the Materials Project or the Crystallography Open Database and relaxing it with the learned potential PET-OMat"}, "ground_state": {"method": "r²SCAN", "program": "dft", "energy_above_hull_meV_per_atom": 55}, "notes_on_the_results": {"notes": ["By their coarse meshes of k-points, the list's energies can be several meV off.", "Spins are opposed in all of the V–V pairs at 2.76 Å and in none of the Ru–Ru pairs at 2.82 Å.", "This is the lowest state found from 20 collinear starts. The list's distances and energies, per V or Ru atom, are from rougher runs with fewer k-points, on the structure relaxed from parallel spins. With the two compared states relaxed and with the full k-points, this state lies 10.0 meV per V or Ru atom below the state that is the list's zero. The list leaves out further states, from +0.6 up."]}}